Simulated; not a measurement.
{"formula": "Cs2ZnCl4", "space_group": "Pnma", "property": "surface energy and band edges", "of": {"face": "(1 0 0)", "termination": "Cl, with Cs at 0.16 Å beneath it as cut"}, "method": {"name": "r²SCAN+rVV10 on a slab, with HSE06 for the band edges that are marked so", "program": "dft", "known_error": "In our tests on ten faces, ionisation energies were on average 0.4 eV off in HSE06 and 0.8 in r²SCAN, and up to 1.1 and 1.7 too low (MgO), and seven faces' affinities 0.3 and 0.4 eV off on average, and up to 0.9 and 1.2; the surface energy is untested."}, "notes": ["The band edges are the crystal's own, and leave out the face's states in the gap.", "The cut parts a slightly buckled plane of atoms, and a face that ends in the whole plane can have very different values.", "The cut breaks 17.4 Cs–Cl (3.43 to 4.03 Å) bonds per nm², for the two new faces together.", "The slab is bare and stoichiometric. A learned potential (PET-OMat) chose its cut and starting positions, from which r²SCAN+rVV10 relaxed it, with its middle held. A reconstruction may have been missed.", "The remaining notes are on the crystal's structure and ground state.", "The gap of a halide in r²SCAN+rVV10 is typically 25 to 35% too narrow, by our tests."], "caution": "The crystal's structure or ground state is in some doubt; see the notes after the results.", "values": {"surface_energy_J_per_m2": 0.26, "ionisation_energy_eV": 6.48, "electron_affinity_eV": 1.15, "ionisation_energy_hse06_eV": 7.09, "electron_affinity_hse06_eV": 0.92, "gap_at_face_eV": 5.02, "filled_surface_states_above_valence_top_eV": 0.31, "tensile_surface_stress_averaged_over_directions_N_per_m": 0.2, "outer_atoms_move_out_from_slab_middle_A": {"Cl": -0.09}}, "structure": {"cell": {"a": 9.736, "b": 7.266, "c": 12.682}, "sites": [["Cs", "4c", 0.0255, 0.25, 0.1695], ["Cs", "4c", 0.3592, 0.25, 0.8978], ["Zn", "4c", 0.2613, 0.25, 0.5793], ["Cl", "4c", 0.1891, 0.25, 0.41], ["Cl", "4c", 0.4914, 0.25, 0.6046], ["Cl", "8d", 0.1699, -0.0028, 0.6544]], "relaxed_in": "r²SCAN+rVV10", "starting_structure": "a calculated one from the Materials Project", "slab": {"atoms": 84, "thickness_A": 29.2, "surface_cell": {"a": 7.27, "b": 12.68, "gamma": 90.0}}}, "ground_state": {"method": "r²SCAN+rVV10", "program": "dft", "energy_above_hull_meV_per_atom": 0, "magnetic_order": "none"}, "notes_on_the_results": {"notes": ["Another cut of this face gives 0.32 J/m².", "The remaining notes are on the crystal's structure and ground state.", "Learned potentials relaxed some other structures of this formula and put them higher, and DFT didn't calculate them, so one may still be lower."]}, "run_times": {"this_property": ["The learned potential PET-OMat, first guess at the structure, which DFT may not use (28 atoms): 10 s on 4 vCPUs (Intel Xeon).", "The learned potential PET-OMat, screening and relaxations of candidate slabs, 3 runs (at most 128 atoms): from 1.8 min (1 face) to 8.4 min (13 faces) on 16 vCPUs (Intel Xeon), summing to 12 min.", "r²SCAN+rVV10 relaxation in a fixed cell, 8 runs (cell with vacuum): from 16 s (28 atoms, 6 k-points, 4 steps) to 83 s (84 atoms, 6 k-points, 5 steps) on 16 vCPUs, summing to 6.7 min.", "r²SCAN+rVV10 single point, 12 runs: from 12 s (28 atoms, 24 k-points) to 64 s (84 atoms, 6 k-points, cell with vacuum) on 16 vCPUs, summing to 5.8 min.", "r²SCAN+rVV10 single point, 3 runs (28 atoms): from 21 s (18 k-points) to 38 s (4 k-points, cell with vacuum) on 4 vCPUs (AMD EPYC), summing to 81 s.", "r²SCAN+rVV10 single point with band energies, 4 runs (cell with vacuum): from 66 s (56 atoms, 9 k-points, bands at 14 k-points) to 2.6 min (84 atoms, 6 k-points, bands at 14 k-points) on 16 vCPUs (AMD EPYC), summing to 6.8 min.", "r²SCAN+rVV10 single point with band energies, 2 runs (28 atoms, bands at 1 k-point): 18 s (8 k-points) and 22 s (12 k-points) on 4 vCPUs (Intel Xeon).", "HSE06 single point (28 atoms, 8 k-points): 19 s on 32 vCPUs (Intel Xeon).", "HSE06 single point, 4 runs (cell with vacuum): from 41 s (28 atoms, 4 k-points) to 1.7 min (56 atoms, 2 k-points) on 16 vCPUs (AMD EPYC), summing to 4.8 min.", "Together these used 10 vCPU-hours.", "These runs were for 4 cuts of its faces together."]}}